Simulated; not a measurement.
{"formula": "CsTaOCl4", "space_group": "C2", "property": "spin–orbit splittings at the band edges", "method": {"name": "r²SCAN with spin–orbit coupling", "program": "dft", "known_error": "In our tests on 11 semiconductors with no atom heavier than tellurium, r²SCAN's split-off energies were typically 5% under the measured ones (in Carrier and Wei, arXiv:cond-mat/0403409), while its gaps are usually too narrow, and its spin splittings have had only one test against measurement (Sakano et al., arXiv:1205.3005)."}, "notes": ["The bands, and so the gap, were made self-consistent with spin–orbit coupling, with no atom moved.", "Coordinates of k are in the reciprocal axes of the conventional cell.", "The remaining notes are on the crystal's structure and ground state.", "The gap of a halide in r²SCAN+rVV10 is typically 25 to 35% too narrow, by our tests."], "caution": "The crystal's structure or ground state is in some doubt; see the notes after the results.", "values": {"r²SCAN_gap_without_the_coupling_eV": 3.36, "r²SCAN_gap_with_the_coupling_eV": 3.31, "valence_top_at": "near k = (0.99, 0.36, 0)", "conduction_bottom_at": "near k = (0.92, 0, 0)", "valence_spin_splitting_meV": 5, "conduction_spin_splitting_meV": 9, "conduction_spin_splitting_coefficient_α_eV_Å": 0.1}, "structure": {"cell": {"a": 12.133, "b": 3.934, "c": 8.044, "beta": 111.26}, "sites": [["Cs", "2a", 0, 0, 0], ["Ta", "2b", 0, 0.4558, 0.5], ["O", "2b", 0, 0.9951, 0.5], ["Cl", "4c", 0.141, 0.5049, 0.3603], ["Cl", "4c", 0.1552, 0.5022, 0.7878]], "relaxed_in": "r²SCAN+rVV10", "starting_structure": "a calculated one from the Open Quantum Materials Database"}, "ground_state": {"method": "r²SCAN+rVV10", "program": "dft", "energy_above_hull_meV_per_atom": 25, "magnetic_order": "none"}, "notes_on_the_results": {"notes": ["Without the coupling, neither edge is a threefold level that lies clear of the other bands, so no split-off energy is given.", "Spins at the valence edge: the band's two branches lie 4.5 meV apart. The edge is a valley away from the k-points at which time reversal makes them meet, so it has no linear coefficient. Of such points the band comes nearest to the edge at Γ, 65 meV lower, near which its branches part by 2αk, with α of 0.26 eV Å roughly along [1 0 0] and next to nothing across it.", "Spins at the conduction edge: the band's two branches lie 8.6 meV apart. The edge lies 0.046 Å⁻¹ from the zone-boundary point k = (1, 0, 0), where time reversal makes them meet, and 2.4 meV lower than the band there. Near that point they part by 2αk, with a linear coefficient α of 0.10 eV Å roughly along [3 0 1] and next to nothing across it. The spins keep mostly to one axis, along [3 0 1]. Their component along it makes up 95% of their squared length, with each direction of k weighted by its splitting squared. Rashba's pattern makes up 0% of the spins' squared length, with the same weights.", "The remaining notes are on the crystal's structure and ground state.", "The crystal's strongest bonds, judged by their lengths, formed layers before its relaxation, and now form a three-dimensional network."]}, "run_times": {"this_property": ["r²SCAN single point, 2 runs (7 atoms): 10 s (60 k-points) and 24 s (240 k-points) on 4 vCPUs (Intel Xeon).", "r²SCAN single point with band energies, 3 runs (7 atoms, 60 k-points): from 13 s (bands at 15 k-points) to 28 s (bands at 87 k-points) on 4 vCPUs (Intel Xeon), summing to 55 s.", "r²SCAN+SOC single point with band energies (7 atoms, 60 k-points, with a search for the band edges over many further k-points): 20 s on 16 vCPUs (Intel Xeon).", "Together these used 11 vCPU-minutes."]}}